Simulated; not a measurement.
{"formula": "BaZrO3", "space_group": "Pm-3m", "property": "the elastic constants, and the bulk, shear and Young's moduli", "method": {"name": "small strains, starting from the crystal as relaxed in rev-vdW-DF2", "program": "VASP 6.6.1", "run_in": "rev-vdW-DF2", "as_run": ["VASP strained the relaxed crystal, in rev-vdW-DF2."], "in_general": "The cell is strained slightly along each independent direction, its atoms are relaxed, and the elastic constants are read from the stresses, in the ground state's own method and magnetic order. The moduli are Hill's means for a dense polycrystal at 0 K. They say how a perfect crystal gives at first, and nothing of when it yields or breaks. Our DFT code, VASP or ABINIT gives the forces and stresses, and our own scripts fit the constants to them. Outside our DFT code they also relax the atoms, and they correct VASP's stress for its cutoff."}, "notes": ["VASP strained the relaxed crystal, in rev-vdW-DF2."], "values": {"bulk_modulus_in_GPa": 158, "shear_modulus_in_GPa": 97, "Young's_modulus_in_GPa": 242}, "structure": {"cell": {"a": 4.205}, "sites": [["Ba", "1a", 0, 0, 0], ["Zr", "1b", 0.5, 0.5, 0.5], ["O", "3c", 0, 0.5, 0.5]], "relaxed_in": "rev-vdW-DF2", "starting_structure": "a measured one from the Crystallography Open Database"}, "notes_on_the_results": {"notes": ["Elastic constants in GPa (atoms relaxed under strains of about 1%): C₁₁ = 312, C₁₂ = 80.2, C₄₄ = 86.4.", "A polycrystal, by Hill's mean: bulk modulus 158 GPa, shear modulus 97.3 GPa, Young's modulus 242 GPa, Poisson's ratio 0.24."]}, "run_times": {"this_calculation": ["The learned potential PET-OMat, finite-difference Hessian to precondition DFT's relaxation, 2 runs (5 atoms): 1 s each on 4 vCPUs (AMD EPYC).", "VASP, rev-vdW-DF2 relaxation in a fixed cell for the elastic constants, 2 runs (5 atoms, 256 k-points, 1 step): 54 s to 1.9 min each on 16 vCPUs (AMD EPYC).", "Together these used 44 vCPU-minutes."]}}